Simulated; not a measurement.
{"reaction": "WF3Cl3 → WF3Cl2 + Cl", "what": "Loss of Cl from trichlorotrifluorotungsten as a radical, in the gas", "about": "Each species is calculated as one uncharged molecule in vacuum, in its lowest form found, whatever its form in a real solid, liquid or vapour. Molecules are chosen to fill series, and some have never been made.", "series": ["Loss of Cl from WCl3Z3 as a radical, in the gas", "Loss of Cl from WClₙF₆₋ₙ as a radical, in the gas"], "method": {"program": "Our DFT code, in Gaussian basis sets, with all electrons and scalar relativity (X2C).", "structures": "Shapes, conformers and spins were searched with the learned potential OrbMol-v2. The lowest few of each spin were then relaxed in PBE0-D3(BJ), which also gave the harmonic vibrations. That used x2c-TZVPPall on C and H, and the energies' basis on other atoms.", "energies": "Single points on those structures, each with a search for lower electronic states, in x2c-TZVPPall (quadruple zeta from K on) with added diffuse functions, and with no counterpoise correction. Open shells are unrestricted, and so is a singlet where that lowers it. Each species has the spin that is lowest in ωB97M-V, which is the main method. ωB97M(2) is a double hybrid. Its second-order term can fail badly for a partly filled d shell, above all in the first row.", "CCSD(T)": "On restricted Hartree–Fock orbitals, in x2c-TZVPPall, plus MP2's change on going to x2c-QZVPPall with added diffuse functions. Hf to Hg instead have cc-pwCVTZ-PP and cc-pwCVQZ-PP, with core potentials. The valence is correlated, with any shells just under it, and the rest is frozen. It isn't extrapolated to a complete basis.", "ωB97M-V in PySCF": "A repeat in a second code, PySCF, on the same structures, in def2-TZVPPD, which has core potentials beyond Kr and otherwise no relativity.", "thermal_terms": "An ideal gas at 1 bar, of rigid rotors with PBE0-D3(BJ)'s unscaled harmonic vibrations. The entropy of modes under about 100 cm⁻¹ is damped by Grimme's formula. Only one conformer counts, so entropies and free energies of floppy molecules are rough. All the methods share these terms, and the spin–orbit shift.", "charges_and_bond_orders": "Intrinsic charges and spin populations come from our DFT code's own form of intrinsic atomic orbitals, and bond orders are Wiberg–Mayer indices in similar orbitals.", "spin_orbit_coupling": "Its shift is that of self-consistent two-component PBE0, in a triple-zeta basis with spin–orbit core potentials on heavy atoms. A light degenerate radical has its first-order lowering instead, and a free F, Cl or Br atom has its hydride's shift plus that lowering (an atom's from our DFT code's built-in PBE atom)."}, "check_against_measurements": "On 30 measured transition metals' bond enthalpies (nearly all to F, Cl or methyl, and none of them to Zr or Hf), ωB97M-V is off by a mean of 18 kJ/mol (4.8%), and passes the marks that were set beforehand. Its changes between like molecules are 23% off, and 47 of the 49 clear ones have the right sign. The other methods' mean errors are PBE0-D3(BJ) 3.7%, r²SCAN-D4 6.2%, ωB97M(2) 5.3%, CCSD(T) 3.8% on 25. CCSD(T)'s leaves out 1 case with a free Cu atom or opposed spins, withheld by a rule made after this check showed that such values can be far off.", "check_of_the_search": "Of 139 random reactions that were searched again, with 2.5 times the effort and other random starts, 0 of 263 species and 2 of 32 saddles came out over 4 kJ/mol lower. The largest fall in a barrier was 41 kJ/mol (13%). The reaction enthalpies moved by a mean of 0.1 kJ/mol (0.04%). That leaves out 1 whose repeat hadn't ended.", "products_less_reactants": {"enthalpy_at_298_K_kJ_per_mol": {"ωB97M-V": 239.7, "PBE0-D3(BJ)": 261.9, "r²SCAN-D4": 294.8, "ωB97M(2)": 257.8, "CCSD(T)": 249.3, "ωB97M-V in PySCF": 241.5}, "agreement": "The 6 values agree on its sign. They span 55 kJ/mol, or 23% of ωB97M-V's.", "its_parts_kJ_per_mol": {"ωB97M-V electronic energy": 250.0, "spin–orbit shift": -8.2, "PBE0-D3(BJ) zero-point energy": -4.6, "heating to 298 K": 2.5}, "PBE0-D3(BJ)_entropy_at_298_K_J_per_mol_K": 150, "ωB97M-V_Gibbs_energy_at_1_bar_kJ_per_mol": {"298 K": 195, "500 K": 164, "700 K": 134}, "D3(BJ)_dispersion's_part_of_PBE0's_value_kJ_per_mol": 8.4}, "the_broken_bond_in_PBE0-D3(BJ)": {"ligand": "Cl", "distances_Å": {"W–Cl": 2.273}, "bond_order": 0.94, "relaxed_force_constant_N_per_m": 255, "ligand's_intrinsic_charge_e": -0.23, "ligand's_Bader_charge_e": -0.43, "electronic_energy_to_part_the_unrelaxed_fragments_kJ_per_mol": 357, "their_relaxation_afterwards_kJ_per_mol": {"the rest": -85, "the ligand": 0}}, "ceilings_on_the_rate": {"method": "A rough ceiling, as no path was searched: the equilibrium constant, times the rate at which the two products would rejoin if every collision of hard spheres 5 Å across did so, and at most kT/h. A barrier to rejoining, a change of spin or the need to line up makes the real rate lower, perhaps by powers of ten. It's the forward rate alone, in the high-pressure limit, so a small molecule at a reactor's pressure can be far slower, and a surface far faster. The rates aren't checked against measurements, and an error of 10 kJ/mol changes one 8-fold at 300 °C. The methods share their entropies, whose error can be tenfold too, and isn't in the spread.", "200 °C": {"log10_of_the_rate_per_s": {"ωB97M-V": -8.7, "PBE0-D3(BJ)": -11.2, "r²SCAN-D4": -14.8, "ωB97M(2)": -10.7, "CCSD(T)": -9.8}, "spread_across_methods_in_powers_of_ten": 6.1, "in_ωB97M-V": {"set_by": "the products' parting", "ΔH_kJ_per_mol": 240, "log10_of_the_prefactor_of_exp(−ΔH/RT)_per_s": 17.7}}, "300 °C": {"log10_of_the_rate_per_s": {"ωB97M-V": -4.2, "PBE0-D3(BJ)": -6.2, "r²SCAN-D4": -9.2, "ωB97M(2)": -5.8, "CCSD(T)": -5.0}, "spread_across_methods_in_powers_of_ten": 5.0, "in_ωB97M-V": {"set_by": "the products' parting", "ΔH_kJ_per_mol": 239, "log10_of_the_prefactor_of_exp(−ΔH/RT)_per_s": 17.7}}, "400 °C": {"log10_of_the_rate_per_s": {"ωB97M-V": -0.9, "PBE0-D3(BJ)": -2.7, "r²SCAN-D4": -5.2, "ωB97M(2)": -2.3, "CCSD(T)": -1.7}, "spread_across_methods_in_powers_of_ten": 4.3, "in_ωB97M-V": {"set_by": "the products' parting", "ΔH_kJ_per_mol": 239, "log10_of_the_prefactor_of_exp(−ΔH/RT)_per_s": 17.6}}}, "species": [{"species": "WF3Cl3", "name": "trichlorotrifluorotungsten", "formula": "Cl3F3W", "spin": "singlet", "starts_relaxed": {"by the learned potential": 16, "by DFT, until clearly higher": 4}, "in_PBE0-D3(BJ)": {"bonds_to_the_centre": [{"ligand": "F", "count": 3, "distances_Å": {"W–F": 1.838}, "bond_order": 0.82, "relaxed_force_constant_N_per_m": 479, "ligand's_intrinsic_charge_e": -0.41}, {"ligand": "Cl", "count": 2, "distances_Å": {"W–Cl": 2.273}, "bond_order": 0.94, "relaxed_force_constant_N_per_m": 255, "ligand's_intrinsic_charge_e": -0.23}, {"ligand": "Cl", "count": 1, "distances_Å": {"W–Cl": 2.263}, "bond_order": 1.0, "relaxed_force_constant_N_per_m": 269, "ligand's_intrinsic_charge_e": -0.23}], "angles_degrees": {"Cl–W–Cl": [92, 177], "Cl–W–F": [88, 90, 91, 180], "F–W–F": [89, 178]}, "centre's_charge_e": {"intrinsic": 1.92, "Bader": 3.1}, "dipole_moment_D": 0.82, "highest_filled_level_eV": -9.6, "orbital_gap_eV": 4.43, "zero_point_energy_kJ_per_mol": 29.6, "entropy_at_298_K_J_per_mol_K": 405, "strongest_harmonic_infrared_bands_[cm⁻¹,km/mol]": [[393, 195], [405, 53], [660, 93], [694, 219], [709, 61]], "atoms_Å": "W 0.000 0.000 0.000; F -0.519 -0.152 1.756; F 0.532 0.078 -1.757; F 0.299 -1.821 -0.029; Cl 2.156 0.278 0.664; Cl -2.135 -0.404 -0.664; Cl -0.366 2.233 0.037"}}, {"species": "WF3Cl2", "name": "dichlorotrifluorotungsten", "formula": "Cl2F3W", "spin": "doublet", "⟨S²⟩_in_ωB97M-V": 0.753, "starts_relaxed": {"by the learned potential": 16, "by DFT, until clearly higher": 7}, "in_PBE0-D3(BJ)": {"bonds_to_the_centre": [{"ligand": "F", "count": 1, "distances_Å": {"W–F": 1.886}, "bond_order": 0.71, "relaxed_force_constant_N_per_m": 425, "ligand's_intrinsic_charge_e": -0.49}, {"ligand": "F", "count": 2, "distances_Å": {"W–F": 1.813}, "bond_order": 0.88, "relaxed_force_constant_N_per_m": 515, "ligand's_intrinsic_charge_e": -0.4}, {"ligand": "Cl", "count": 1, "distances_Å": {"W–Cl": 2.292}, "bond_order": 0.91, "relaxed_force_constant_N_per_m": 257, "ligand's_intrinsic_charge_e": -0.35}, {"ligand": "Cl", "count": 1, "distances_Å": {"W–Cl": 2.222}, "bond_order": 1.1, "relaxed_force_constant_N_per_m": 316, "ligand's_intrinsic_charge_e": -0.22}], "angles_degrees": {"Cl–W–Cl": [94], "Cl–W–F": [91, 113, 175], "F–W–F": [88, 134]}, "centre's_charge_e": {"intrinsic": 1.86, "Bader": 2.78}, "centre's_intrinsic_spin_population": 0.82, "dipole_moment_D": 0.3, "highest_filled_level_eV": -7.1, "orbital_gap_eV": 3.07, "zero_point_energy_kJ_per_mol": 24.9, "entropy_at_298_K_J_per_mol_K": 390, "strongest_harmonic_infrared_bands_[cm⁻¹,km/mol]": [[382, 70], [435, 40], [643, 152], [715, 180], [736, 75]], "atoms_Å": "W 0.000 0.000 0.000; F -0.313 -0.123 -1.856; F 1.757 -0.276 -0.355; F -1.069 1.464 0.007; Cl 0.471 0.303 2.222; Cl -1.118 -1.888 0.348"}}, {"species": "Cl", "name": "chlorine atom", "formula": "Cl", "smiles": "[Cl]", "spin": "doublet", "⟨S²⟩_in_ωB97M-V": 0.752}], "run_times": ["search over shapes, conformers and spins, with the learned potential OrbMol-v2, 2 runs (6 to 7 atoms): 17 to 20 s each on 4 vCPUs (AMD EPYC, Intel Xeon).", "PBE0-D3(BJ) relaxations and vibrations, in our DFT code (7 atoms): 498 s on 8 vCPUs (AMD EPYC).", "single points in four functionals, with PBE0's charges and bond orders, in our DFT code (7 atoms): 70 s on 8 vCPUs (AMD EPYC).", "PBE0-D3(BJ) relaxations and vibrations, in our DFT code, 2 runs (1 to 6 atoms): 5 to 2,181 s each on 4 vCPUs (AMD EPYC, Intel Xeon).", "single points in four functionals, with PBE0's charges and bond orders, in our DFT code, 2 runs (1 to 6 atoms): 7 to 201 s each on 4 vCPUs (AMD EPYC, Intel Xeon).", "PBE0 single points without and with spin–orbit coupling, in our DFT code, 3 runs (2 to 7 atoms): 3 to 63 s each on 4 vCPUs (AMD EPYC).", "CCSD(T) in a triple-zeta basis, and MP2 in a quadruple-zeta one, in our DFT code, 2 runs (6 to 7 atoms): 112 to 408 s each on 16 vCPUs (AMD EPYC).", "CCSD(T) in a triple-zeta basis, and MP2 in a quadruple-zeta one, in our DFT code (1 atoms): 4 s on 4 vCPUs (AMD EPYC).", "PBE0-D3(BJ) single points of the two unrelaxed fragments, in our DFT code (6 atoms): 24 s on 4 vCPUs (AMD EPYC)."]}